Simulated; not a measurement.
{"formula": "YbAsO4", "space_group": "I4_1/amd", "property": "altermagnetism and spin splitting", "method": {"name": "r²SCAN", "program": "dft", "known_error": "Its classing of a given order agreed with a second analysis for all 137 antiferromagnets in our tests, so it is as sure as the calculated order and structure."}, "notes": ["These values belong to the calculated collinear order, which may well not be the real one, and another order would have others.", "In the calculated order, spins are opposed in half of the Yb–Yb pairs at 3.83 Å. The real crystal's pattern can be another.", "The values leave out spin–orbit coupling.", "The remaining notes are on the crystal's structure and ground state.", "r²SCAN binds trivalent Yb too weakly, by about 0.6 eV for each Yb atom beyond its usual error, and divalent YbCl₂ by 0.4, in our tests against measurement. It also puts Yb's filled 4f levels too high, which narrows the gap of a compound of divalent Yb or closes it.", "Beside the open 4f shell of trivalent Ce, Eu or Yb, the gap in r²SCAN usually opens at the 4f levels, and was 4 to 8 times too narrow in our tests on five oxides.", "With spin–orbit coupling a gap in r²SCAN is usually too narrow, so it needn't be nearer the real one than the gap without.", "r²SCAN can choose the wrong magnetic order, or give one to a crystal that really has none."], "caution": "The crystal's structure or ground state is in some doubt; see the notes after the results.", "structure": {"origin_choice": 2, "cell": {"a": 6.985, "c": 6.245}, "sites": [["Yb", "4a", 0, 0.75, 0.125], ["As", "4b", 0, 0.25, 0.375], ["O", "16h", 0, 0.0676, 0.198]], "relaxed_in": "r²SCAN", "starting_structure": "a measured one from the Crystallography Open Database"}, "values": {"is_altermagnet": false, "largest_spin_moment_within_a_sphere_μB": 0.97}, "ground_state": {"method": "r²SCAN", "program": "dft", "energy_above_hull_meV_per_atom": 0, "magnetic_order": "antiferromagnetic", "kind_of_order_is_decided_in_this_method": false}, "notes_on_the_results": {"notes": ["It isn't an altermagnet, since a translation takes one spin's atoms to the other's, which makes the two spins' bands the same at every k-point. None of the orders that were searched is one.", "The remaining notes are on the crystal's structure and ground state.", "The magnetic order is undecided, since the states that were compared may fill their orbitals differently."]}}